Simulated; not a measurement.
{"formula": "PtSnTe4", "space_group": "P2/m", "property": "Mössbauer parameters", "of": {"nucleus": "119Sn"}, "method": {"name": "r²SCAN+rVV10", "program": "dft", "known_error": "In our tests its isomer shifts missed 27 measured ones by 0.12 mm/s on average, and its splittings were typically a quarter off, and too large for tin(II)."}, "notes": ["The parameters are for atoms at rest. Velocities are for the γ ray of 23.87 keV. The splitting has the sign of eQVzz, for the excited level's tabulated quadrupole moment Q of −132 mb (Stone, IAEA, INDC(NDS)-0833, 2021).", "The isomer shift is against CaSnO₃ or SnO₂, from the density at the nucleus by a straight line that is fitted to the measured shifts of 27 sites. How well it ranks similar crystals hasn't been tested.", "Spin–orbit coupling is left out, which can move the gradients at and beside Pt, Sn and Te. In our tests it moved some heavy elements' by next to nothing, and Bi's in Bi₂Se₃ by over half."], "structure": {"cell": {"a": 5.828, "b": 4.107, "c": 7.093, "beta": 91.1}, "sites": [["Pt", "1a", 0, 0, 0], ["Sn", "1f", 0, 0.5, 0.5], ["Te", "2m", 0.2809, 0, 0.3141], ["Te", "2n", 0.2493, 0.5, 0.8601]], "relaxed_in": "r²SCAN+rVV10", "starting_structure": "a calculated one from the Alexandria database"}, "values": {"sites": {"Sn": {"isomer_shift_mm_per_s": 2.02, "quadrupole_splitting_mm_per_s": 0.48, "Vzz_1e21_V_per_m2": -5.38, "asymmetry": 0.66, "Vzz_axis": "at 22° to its shortest bond (to Te)"}}}, "ground_state": {"method": "r²SCAN+rVV10", "program": "dft", "energy_above_hull_meV_per_atom": 21, "magnetic_order": "none"}, "notes_on_the_results": {"notes": ["By Löwdin's projections, Sn's valence shell holds 1.47 s and 2.31 p electrons, of which the p orbital along the axis of Vzz holds 0.79 electrons, and the two across it 0.76 each on average. These counts move charge from anions to cations, so they compare only between sites with like neighbours, and to about 0.03 electron. In our tests an imbalance of under 0.2 electron followed the gradient poorly. In a few test crystals an s electron was worth about +3.6 mm/s of shift, and a p electron −0.4."]}, "run_times": {"this_property": ["r²SCAN+rVV10 single point with electric field gradients, 2 runs (6 atoms): 12 s (1,056 k-points) and 25 s (2,240 k-points) on 16 vCPUs (AMD EPYC).", "r²SCAN+rVV10 single point (6 atoms, 504 k-points): 13 s on 16 vCPUs (AMD EPYC).", "Together these used 13 vCPU-minutes."]}}